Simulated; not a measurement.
{"case": "C in place of Ge at the interface of NiGe(010) on Ge(001)", "method": "The results below are calculated by density functional theory, and not measured. Each follows the name of its functional. The learned potential PET-MAD relaxed 245 starting structures. From its lowest and undistorted sites, r²SCAN in our DFT code (PAW, 500 eV, Gaussian smearing of 0.1 eV) relaxed 25 to 0.02 eV/Å on a shifted 3×3 k-mesh, and gave the listed sites' values on 5×5. The slab has a dipole correction. Its two ends are held, at the distance that PET-MAD's relaxation or else the clean cell gave, unless r²SCAN's stress across it was over 0.3 GPa and so reset that. HSE06, also in our DFT code, ran on the whole cell at r²SCAN's structures. Its value is its difference from r²SCAN on 2×2, added to r²SCAN's. Taking that on 2×2 with another shift instead moves the energies and shifts that are given by up to 0.07 eV. For 6 of HSE06's sites our DFT code warned that a state with a gap or unpaired electrons might lie lower, which wasn't pursued. Band edges are the bulk crystal's in the same functional, placed in the cell by the potential at its atoms. For the lower density, only each region's lowest site, and any undistorted rival of a distorted one, were relaxed again by r²SCAN in a wider cell, with spin where they had it and values on 3×3. The meshes leave a change of under about 0.03 eV between the densities unresolved. A site has spin only where a moment is given. Nothing has spin–orbit coupling.", "check_against_measurements": "This method failed its check against measurements: r²SCAN missed 14 segregation and partition energies at silicides and germanides by 0.46 eV (root mean square), against 0.28 eV for guessing zero, though nearly all of those rest on one study each and about half weren't at equilibrium. Its shifts at the lowest site missed 22 measured changes in the effective barrier, mostly at unknown densities of dopant, by 0.26 eV, against 0.29 eV for guessing no change, and had the right sign for only 11 of the 15 that were 0.1 eV or more. No measurement tested the segregation energy from the semiconductor's interior, which site is lowest, the barriers themselves, or any value in HSE06 or at the lower density.", "numerical_checks": "In 24 cases at contacts, r²SCAN single points in VASP came within 0.08 eV of our DFT code's for one segregation energy each and any shift, and a finer k-mesh moved those by up to 0.04 eV. A longer search found no lower site for that energy but for a form of Se in Si that only a dense sheet can take. A slab thinner by a fifth moved four dopants' energies at one contact by up to 0.07 eV from the semiconductor's interior and 0.13 eV from the metal's.", "limits": "This is one ordered interface at 0 K, with one dopant atom in each cell. It has no steps, dislocations, vacancies, clusters or second phases, which can dominate a real sample, and nothing tests whether so much of the dopant would dissolve.", "interface": "Calculated figures here are r²SCAN's, unless another method is named. NiGe (MnP type, space group Pnma, with a = 5.31, b = 3.45 and c = 5.80 Å before straining) is laid with its (010) face on Ge(001), and its [0 0 1] direction along the semiconductor's [1 0 0]. The semiconductor has r²SCAN's own lattice, and the contact is strained to fit it, by −2.2% along that direction and +6.9% across it. This orientation was picked because it fits a small cell, and needn't be the one in which a real film grows. The Ge ends in a plane of 4 Ge. The next plane has 2 Ge, and the one over it 4 Ni and 4 Ge. At the interface, 2 Ge lie off the contact's own sites, and are counted with it. The bonds from the semiconductor to the contact, up to 1.2 times the sum of the covalent radii, are 6 Ge–Ni of 2.45 to 2.54 Å and 4 Ge–Ge of 2.48 to 2.53 Å. The slab has 30 Å of the semiconductor under 16 Å of the contact. The contact's far face is held on the strained crystal's sites, and is bare. Hydrogen closes every bond of the semiconductor's far face. The learned potential PET-MAD searched over where each crystal ends and how the two lie, with single atoms of Ni and Ge added or removed, and r²SCAN relaxed 10 of its lowest structures. The lowest of those was taken. Short anneals with that potential then found no lower arrangement of the same atoms. The search may have missed a lower structure, and kept only abrupt ones, so any mixing or further reaction of the two crystals is left out. The structure wasn't compared with a measured one.", "definitions": "The segregation energy is that of the cell with C on the lowest site found at the interface, less that with it on the lowest found in one side's interior, both in place of Ge. It is negative where the dopant prefers the interface, which reaches from about 3.9 Å under the boundary to 4.3 Å over it. The boundary is the height at which Ge, below, meets NiGe. The energies in sites count from that lowest site at the interface. Every cell is neutral and has one dopant, so in an interior too the dopants form a sheet. Its carriers can pass to the other side, 1 to 2 nm away, so that reference isn't a bulk crystal's at a set Fermi level. The shift is the doped cell's barrier for electrons less the clean cell's, from the electrostatic potential at the deep atoms of each side, so that it includes any band bending in the first 1 to 2 nm. The barrier for holes changes by as much the other way. A barrier lies between the Fermi level and a band edge of bulk Ge, and is negative where the Fermi level is in that band. C was also tried in place of Ni or as an interstitial, with DFT only where the potential put that near the lowest. Sites that replace different atoms are compared at the chemical potentials that the crystals Ge and NiGe set.", "warnings": ["HSE06 had a coarse k-mesh here, on which other contacts' shifts were up to about 0.1 eV off.", "Some of these results are doubtful; see the notes after them."], "dopant_density_in_1e14_per_cm2": 1.55, "segregation_energy_eV": {"from the interior of Ge": {"r2SCAN": -0.82, "HSE06": -0.79}, "from the interior of NiGe": {"r2SCAN": -0.99, "HSE06": -1.42}}, "electron_barrier_shift_eV": {"r2SCAN": 0.0, "HSE06": 0.0}, "lowest_site_at_the_interface": {"relaxed_in": "r2SCAN", "place": "the first atomic layer of NiGe", "sort": "in place of Ge", "height_over_the_boundary_A": 0.7, "neighbours": "4 Ge at 2.01 to 2.21 Å and 1 Ni at 2.27 Å", "replaces_atom": 101, "largest_move_of_another_atom_A": 0.7}, "partition_energy_eV": {"inside NiGe less inside Ge": {"r2SCAN": 0.17, "HSE06": 0.63}}, "barriers_eV": {"r2SCAN": {"clean": {"for electrons": 0.35, "for holes": 0.01}, "doped": {"for electrons": 0.35, "for holes": 0.01}}, "HSE06": {"clean": {"for electrons": 0.64, "for holes": 0.11}, "doped": {"for electrons": 0.64, "for holes": 0.11}}}, "at_a_lower_density_in_r2SCAN": {"dopant_density_in_1e14_per_cm2": 0.78, "segregation_energy_eV": {"from the interior of Ge": -0.78, "from the interior of NiGe": -1.07}, "electron_barrier_shift_eV": 0.0, "neighbours_at_the_interface": "4 Ge at 2.00 to 2.20 Å and 1 Ni at 2.28 Å"}, "over_all_sorts_of_site_in_r2SCAN": {"lowest_sort": {"at the interface": "as an interstitial", "inside Ge": "in place of Ge", "inside NiGe": "in place of Ni"}, "segregation_energy_eV": {"from the interior of Ge": -0.87, "from the interior of NiGe": -1.03}, "electron_barrier_shift_eV": -0.09}, "sites": [{"relaxed_in": "r2SCAN", "place": "the interior of Ge", "sort": "in place of Ge", "height_over_the_boundary_A": -16.0, "neighbours": "4 Ge at 2.12 Å", "replaces_atom": 40, "counts_as_the_interface": false, "energy_eV": {"r2SCAN": 0.82, "HSE06": 0.79}}, {"relaxed_in": "r2SCAN", "place": "the seventh atomic layer of Ge", "sort": "in place of Ge", "height_over_the_boundary_A": -8.9, "neighbours": "4 Ge at 2.11 to 2.12 Å", "replaces_atom": 45, "counts_as_the_interface": false, "energy_eV": {"r2SCAN": 0.81}}, {"relaxed_in": "r2SCAN", "place": "the third atomic layer of Ge", "sort": "in place of Ge", "height_over_the_boundary_A": -3.2, "neighbours": "4 Ge at 2.08 to 2.14 Å", "replaces_atom": 76, "counts_as_the_interface": true, "energy_eV": {"r2SCAN": 0.69, "HSE06": 0.65}, "electron_barrier_shift_eV": {"r2SCAN": -0.03, "HSE06": -0.03}}, {"relaxed_in": "r2SCAN", "place": "the first atomic layer of Ge", "sort": "in place of Ge", "height_over_the_boundary_A": -1.0, "neighbours": "3 Ge at 1.90 to 1.98 Å", "replaces_atom": 78, "moved_off_that_site_A": 1.2, "counts_as_the_interface": true, "energy_eV": {"r2SCAN": 0.84}, "electron_barrier_shift_eV": {"r2SCAN": -0.08}}, {"relaxed_in": "r2SCAN", "place": "the interface", "sort": "as an interstitial", "height_over_the_boundary_A": 0.0, "neighbours": "4 Ge at 1.94 to 2.00 Å", "largest_move_of_another_atom_A": 0.8, "counts_as_the_interface": true, "energy_eV": {"r2SCAN": -0.05, "HSE06": -0.18}, "electron_barrier_shift_eV": {"r2SCAN": -0.09, "HSE06": -0.13}}, {"relaxed_in": "r2SCAN", "place": "the first atomic layer of NiGe", "sort": "in place of Ge", "height_over_the_boundary_A": 0.7, "neighbours": "4 Ge at 2.01 to 2.21 Å and 1 Ni at 2.27 Å", "replaces_atom": 101, "largest_move_of_another_atom_A": 0.7, "counts_as_the_interface": true, "energy_eV": {"r2SCAN": 0.0, "HSE06": 0.0}, "electron_barrier_shift_eV": {"r2SCAN": 0.0, "HSE06": 0.0}}, {"relaxed_in": "r2SCAN", "place": "the first atomic layer of NiGe", "sort": "in place of Ge", "height_over_the_boundary_A": 0.9, "neighbours": "3 Ge at 1.96 to 2.04 Å and 1 Ni at 2.00 Å", "replaces_atom": 101, "moved_off_that_site_A": 0.6, "counts_as_the_interface": true, "energy_eV": {"r2SCAN": 0.06, "HSE06": 0.11}, "electron_barrier_shift_eV": {"r2SCAN": 0.01, "HSE06": 0.0}}, {"relaxed_in": "r2SCAN", "place": "the second atomic layer of NiGe", "sort": "in place of Ge", "height_over_the_boundary_A": 2.0, "neighbours": "4 Ni at 1.89 to 2.04 Å and 1 Ge at 2.05 Å", "replaces_atom": 87, "moved_off_that_site_A": 0.5, "largest_move_of_another_atom_A": 0.7, "counts_as_the_interface": true, "energy_eV": {"r2SCAN": 0.6}, "electron_barrier_shift_eV": {"r2SCAN": -0.01}}, {"relaxed_in": "r2SCAN", "place": "the second atomic layer of NiGe", "sort": "in place of Ge", "height_over_the_boundary_A": 2.0, "neighbours": "4 Ni at 1.98 to 2.06 Å and 1 Ge at 1.99 Å", "replaces_atom": 88, "counts_as_the_interface": true, "energy_eV": {"r2SCAN": 0.27}, "electron_barrier_shift_eV": {"r2SCAN": 0.01}}, {"relaxed_in": "r2SCAN", "place": "the interior of NiGe", "sort": "in place of Ge", "height_over_the_boundary_A": 8.4, "neighbours": "5 Ni at 1.91 to 2.04 Å", "replaces_atom": 133, "moved_off_that_site_A": 0.4, "counts_as_the_interface": false, "energy_eV": {"r2SCAN": 0.99, "HSE06": 1.42}}, {"relaxed_in": "r2SCAN", "place": "the interior of NiGe", "sort": "in place of Ni", "height_over_the_boundary_A": 8.4, "neighbours": "3 Ge at 1.92 to 1.93 Å and 1 Ni at 1.94 Å", "replaces_atom": 132, "moved_off_that_site_A": 1.3, "counts_as_the_interface": false, "energy_eV": {"r2SCAN": 0.98}}], "change_in_an_electrons_potential_energy": {"about": "In r²SCAN, with the dopant on that lowest site: the median over the other atoms in slices of 4 Å, against the deep atoms of Ge.", "height_over_the_boundary_A": [-29, -26, -22, -17, -14, -10, -6, -2, 2, 6, 10, 14, 17], "eV": [0.0, 0.0, 0.0, 0.0, 0.0, 0.0, 0.0, 0.02, 0.03, 0.01, 0.0, 0.0, 0.01]}, "structures": {"about": "Cartesian positions in Å, both relaxed in r²SCAN. The doped one has the lowest site at the interface, and began from PET-MAD's relaxed structure. Atoms count from 1.", "cell": [[8.0261, 0.0, 0.0], [0.0, 8.0261, 0.0], [0.0, 0.0, 61.1142]], "boundary_z": 37.95, "held_atoms": [1, 2, 8, 9, 15, 16, 22, 23, 29, 30, 31, 32, 33, 34, 35, 36, 144, 145, 148, 149, 151, 152, 153, 154, 168, 169, 172, 173, 175, 176, 177, 178], "clean": ["Ge 3.985 5.715 7.808", "Ge 5.991 2.055 9.137", "Ge 5.990 4.057 10.553", "Ge 7.996 8.018 11.969", "Ge 7.996 1.998 13.388", "Ge 1.976 6.015 14.808", "Ge 1.975 8.021 16.228", "Ge 3.984 1.701 7.810", "Ge 5.990 6.068 9.138", "Ge 5.990 0.044 10.553", "Ge 7.996 4.005 11.969", "Ge 7.996 6.011 13.388", "Ge 1.976 2.002 14.808", "Ge 1.975 4.008 16.229", "Ge 7.997 5.714 7.810", "Ge 1.977 2.055 9.137", "Ge 1.977 4.057 10.553", "Ge 3.983 8.018 11.969", "Ge 3.983 1.998 13.388", "Ge 5.989 6.015 14.808", "Ge 5.988 8.021 16.229", "Ge 7.997 1.702 7.808", "Ge 1.979 6.068 9.137", "Ge 1.977 0.044 10.552", "Ge 3.983 4.005 11.969", "Ge 3.983 6.011 13.388", "Ge 5.989 2.002 14.808", "Ge 5.988 4.008 16.228", "H 3.984 4.208 7.546", "H 3.985 6.365 6.424", "H 3.985 2.345 6.423", "H 3.983 0.193 7.555", "H 7.997 6.357 6.423", "H 7.998 4.206 7.557", "H 7.997 2.353 6.425", "H 7.997 0.195 7.545", "Ge 3.982 4.007 17.649", "Ge 3.981 6.013 19.071", "Ge 5.987 1.998 20.492", "Ge 5.987 4.005 21.912", "Ge 7.994 8.017 23.334", "Ge 7.992 1.996 24.757", "Ge 1.972 6.005 26.178", "Ge 1.973 8.015 27.591", "Ge 3.988 4.002 29.017", "Ge 3.981 8.020 17.650", "Ge 3.981 2.000 19.071", "Ge 5.987 6.012 20.492", "Ge 5.986 8.018 21.915", "Ge 7.991 4.004 23.335", "Ge 7.992 6.010 24.756", "Ge 1.973 2.000 26.177", "Ge 1.970 4.002 27.607", "Ge 3.969 8.012 29.023", "Ge 7.994 4.007 17.650", "Ge 7.994 6.013 19.071", "Ge 1.974 1.999 20.492", "Ge 1.973 4.005 21.915", "Ge 3.978 8.017 23.335", "Ge 3.979 1.997 24.756", "Ge 5.986 6.013 26.178", "Ge 5.983 8.015 27.607", "Ge 7.982 3.999 29.023", "Ge 7.995 8.020 17.649", "Ge 7.994 2.000 19.071", "Ge 1.974 6.011 20.492", "Ge 1.974 8.018 21.912", "Ge 3.981 4.004 23.334", "Ge 3.979 6.009 24.757", "Ge 5.985 1.992 26.178", "Ge 5.986 4.002 27.591", "Ge 8.001 8.015 29.017", "Ge 3.977 6.003 30.444", "Ge 5.981 1.965 31.864", "Ge 5.987 4.000 33.226", "Ge 0.027 -0.008 34.689", "Ge 7.961 1.966 36.166", "Ge 1.948 5.581 37.628", "Ge 3.978 1.997 30.438", "Ge 5.988 6.033 31.862", "Ge 5.971 8.010 33.342", "Ge 7.919 3.984 34.728", "Ge 8.013 6.022 36.116", "Ge 2.004 2.338 37.580", "Ni 1.621 3.924 39.402", "Ni 3.011 1.467 39.757", "Ge 3.442 7.171 39.843", "Ge 3.871 3.699 39.835", "Ni 1.663 7.897 41.412", "Ni 1.603 3.942 43.043", "Ni 3.154 1.412 42.972", "Ni 3.164 5.394 41.358", "Ge 0.844 5.525 41.235", "Ge 3.316 7.098 43.036", "Ge 3.941 3.741 43.020", "Ge 1.482 2.252 41.350", "Ni 1.658 7.904 44.644", "Ni 3.160 5.394 44.689", "Ge 0.808 5.582 44.674", "Ge 1.494 2.205 44.670", "Ge 5.664 3.999 38.279", "Ge 7.990 1.990 30.444", "Ge 1.968 5.978 31.864", "Ge 1.974 8.013 33.226", "Ge 4.040 4.005 34.689", "Ge 3.948 5.979 36.166", "Ge 5.961 1.568 37.628", "Ge 7.991 6.010 30.438", "Ge 1.975 2.020 31.862", "Ge 1.958 3.997 33.342", "Ge 3.906 7.997 34.728", "Ge 4.000 2.009 36.116", "Ge 6.017 6.352 37.580", "Ni 5.634 7.937 39.402", "Ni 7.024 5.480 39.757", "Ge 7.455 3.158 39.843", "Ge 7.885 7.712 39.835", "Ni 5.676 3.884 41.412", "Ni 5.616 7.955 43.043", "Ni 7.167 5.425 42.972", "Ni 7.177 1.381 41.358", "Ge 4.857 1.512 41.235", "Ge 7.329 3.085 43.036", "Ge 7.954 7.754 43.020", "Ge 5.495 6.265 41.350", "Ni 5.671 3.891 44.644", "Ni 7.173 1.381 44.689", "Ge 4.821 1.569 44.674", "Ge 5.507 6.218 44.670", "Ge 1.651 8.012 38.279", "Ni 5.644 7.931 46.319", "Ni 7.140 5.427 46.346", "Ge 7.312 3.100 46.333", "Ge 7.992 7.752 46.331", "Ni 5.672 3.890 48.016", "Ni 5.629 7.937 49.647", "Ni 7.141 5.429 49.650", "Ni 7.174 1.380 47.969", "Ge 4.839 1.558 47.992", "Ge 7.332 3.082 49.636", "Ge 7.960 7.753 49.637", "Ge 5.490 6.231 47.989", "Ni 5.668 3.887 51.264", "Ni 5.629 7.942 52.956", "Ni 7.132 5.433 52.956", "Ni 7.174 1.377 51.282", "Ge 4.840 1.564 51.323", "Ge 7.310 3.095 52.956", "Ge 7.966 7.765 52.956", "Ge 5.484 6.222 51.320", "Ni 5.661 3.897 54.614", "Ni 7.165 1.387 54.614", "Ge 4.827 1.565 54.614", "Ge 5.484 6.234 54.614", "Ni 1.631 3.918 46.319", "Ni 3.127 1.414 46.346", "Ge 3.299 7.114 46.333", "Ge 3.979 3.739 46.331", "Ni 1.659 7.903 48.016", "Ni 1.616 3.924 49.647", "Ni 3.128 1.416 49.650", "Ni 3.161 5.393 47.969", "Ge 0.826 5.571 47.992", "Ge 3.319 7.095 49.636", "Ge 3.947 3.740 49.637", "Ge 1.477 2.218 47.989", "Ni 1.655 7.900 51.264", "Ni 1.616 3.929 52.956", "Ni 3.119 1.419 52.956", "Ni 3.161 5.390 51.282", "Ge 0.827 5.577 51.323", "Ge 3.296 7.108 52.956", "Ge 3.953 3.752 52.956", "Ge 1.471 2.209 51.320", "Ni 1.648 7.910 54.614", "Ni 3.151 5.400 54.614", "Ge 0.814 5.578 54.614", "Ge 1.470 2.221 54.614"], "doped": ["Ge 3.985 5.715 7.915", "Ge 5.991 2.055 9.245", "Ge 5.989 4.055 10.660", "Ge 7.996 8.009 12.076", "Ge 7.994 1.988 13.495", "Ge 1.975 5.999 14.915", "Ge 1.973 8.003 16.335", "Ge 3.984 1.701 7.917", "Ge 5.990 6.068 9.245", "Ge 5.989 0.042 10.660", "Ge 7.996 3.996 12.076", "Ge 7.994 6.000 13.495", "Ge 1.974 1.986 14.915", "Ge 1.973 3.990 16.337", "Ge 7.998 5.714 7.918", "Ge 1.977 2.055 9.245", "Ge 1.976 4.055 10.660", "Ge 3.983 8.009 12.077", "Ge 3.981 1.988 13.496", "Ge 5.987 5.999 14.916", "Ge 5.986 8.003 16.336", "Ge 7.997 1.702 7.915", "Ge 1.979 6.068 9.245", "Ge 1.977 0.042 10.660", "Ge 3.983 3.996 12.076", "Ge 3.981 6.000 13.495", "Ge 5.988 1.986 14.916", "Ge 5.986 3.990 16.337", "H 3.984 4.208 7.653", "H 3.985 6.365 6.532", "H 3.985 2.345 6.531", "H 3.983 0.193 7.663", "H 7.997 6.357 6.531", "H 7.998 4.206 7.665", "H 7.997 2.353 6.532", "H 7.998 0.195 7.652", "Ge 3.979 3.983 17.758", "Ge 3.978 5.988 19.178", "Ge 5.984 1.966 20.599", "Ge 5.983 3.972 22.016", "Ge 7.989 7.977 23.446", "Ge 7.986 1.959 24.864", "Ge 1.968 5.955 26.282", "Ge 1.969 7.967 27.686", "Ge 3.971 3.945 29.146", "Ge 3.979 7.996 17.756", "Ge 3.978 1.973 19.178", "Ge 5.985 5.982 20.598", "Ge 5.983 7.985 22.023", "Ge 7.988 3.964 23.438", "Ge 7.987 5.964 24.863", "Ge 1.969 1.957 26.281", "Ge 1.967 3.953 27.717", "Ge 3.966 7.953 29.112", "Ge 7.993 3.983 17.758", "Ge 7.992 5.988 19.178", "Ge 1.971 1.966 20.600", "Ge 1.970 3.971 22.019", "Ge 3.977 7.978 23.446", "Ge 3.977 1.961 24.862", "Ge 5.982 5.956 26.287", "Ge 5.979 7.964 27.700", "Ge 7.986 3.946 29.144", "Ge 7.993 7.996 17.756", "Ge 7.991 1.973 19.178", "Ge 1.971 5.981 20.600", "Ge 1.970 7.984 22.024", "Ge 3.978 3.965 23.437", "Ge 3.976 5.964 24.863", "Ge 5.980 1.953 26.288", "Ge 5.979 3.952 27.720", "Ge 7.995 7.963 29.107", "Ge 3.962 5.964 30.556", "Ge 5.976 1.898 31.961", "Ge 5.988 3.945 33.296", "Ge -0.048 -0.088 34.899", "Ge 7.905 1.962 36.305", "Ge 1.954 5.522 37.689", "Ge 3.968 1.915 30.546", "Ge 5.985 5.984 31.953", "Ge 5.972 7.949 33.448", "Ge 7.946 3.880 34.754", "Ge 7.990 5.839 36.213", "Ge 2.002 2.313 37.612", "Ni 1.794 3.858 39.431", "Ni 3.116 1.481 39.736", "Ge 3.436 7.162 39.841", "Ge 4.139 3.705 39.758", "Ni 1.619 7.912 41.334", "Ni 1.603 3.967 43.009", "Ni 3.146 1.413 42.976", "Ni 3.191 5.354 41.296", "Ge 0.836 5.518 41.172", "Ge 3.273 7.094 43.001", "Ge 3.906 3.759 43.056", "Ge 1.540 2.252 41.321", "Ni 1.664 7.925 44.653", "Ni 3.148 5.421 44.708", "Ge 0.814 5.601 44.670", "Ge 1.501 2.232 44.668", "C 5.794 3.891 38.629", "Ge 7.990 1.920 30.551", "Ge 1.956 5.952 31.987", "Ge 1.950 7.944 33.444", "Ge 4.018 3.960 34.722", "Ge 3.927 5.888 36.244", "Ge 5.882 1.832 37.827", "Ge 7.992 5.973 30.541", "Ge 1.969 1.906 31.980", "Ge 1.959 3.921 33.375", "Ge 3.955 7.958 34.885", "Ge 4.005 2.025 36.197", "Ge 5.964 5.630 37.626", "Ni 5.561 8.067 39.550", "Ni 6.870 5.493 39.815", "Ge 7.449 3.257 39.805", "Ge 7.795 7.695 39.789", "Ni 5.685 3.919 41.581", "Ni 5.622 7.986 43.084", "Ni 7.191 5.453 42.972", "Ni 7.227 1.440 41.334", "Ge 4.887 1.575 41.323", "Ge 7.380 3.091 43.054", "Ge 7.967 7.788 43.005", "Ge 5.444 6.317 41.434", "Ni 5.676 3.900 44.623", "Ni 7.185 1.391 44.701", "Ge 4.820 1.587 44.686", "Ge 5.502 6.223 44.672", "Ge 1.636 7.984 38.320", "Ni 5.649 7.941 46.305", "Ni 7.144 5.439 46.339", "Ge 7.313 3.118 46.331", "Ge 8.000 7.761 46.335", "Ni 5.671 3.902 48.015", "Ni 5.631 7.947 49.650", "Ni 7.143 5.435 49.653", "Ni 7.173 1.392 47.959", "Ge 4.842 1.566 47.993", "Ge 7.328 3.087 49.636", "Ge 7.958 7.763 49.636", "Ge 5.496 6.244 47.986", "Ni 5.669 3.893 51.269", "Ni 5.629 7.942 52.956", "Ni 7.132 5.433 52.956", "Ni 7.175 1.380 51.286", "Ge 4.842 1.569 51.326", "Ge 7.310 3.095 52.956", "Ge 7.966 7.765 52.956", "Ge 5.487 6.228 51.320", "Ni 5.661 3.897 54.614", "Ni 7.165 1.387 54.614", "Ge 4.827 1.565 54.614", "Ge 5.484 6.234 54.614", "Ni 1.631 3.935 46.338", "Ni 3.124 1.434 46.356", "Ge 3.301 7.134 46.345", "Ge 3.982 3.755 46.330", "Ni 1.662 7.914 48.025", "Ni 1.616 3.931 49.651", "Ni 3.130 1.425 49.652", "Ni 3.166 5.403 47.976", "Ge 0.825 5.585 47.997", "Ge 3.327 7.104 49.638", "Ge 3.950 3.747 49.639", "Ge 1.473 2.228 47.997", "Ni 1.658 7.902 51.260", "Ni 1.616 3.929 52.956", "Ni 3.119 1.420 52.956", "Ni 3.162 5.394 51.278", "Ge 0.827 5.582 51.325", "Ge 3.297 7.108 52.956", "Ge 3.953 3.752 52.956", "Ge 1.470 2.211 51.320", "Ni 1.648 7.910 54.614", "Ni 3.152 5.400 54.614", "Ge 0.814 5.578 54.614", "Ge 1.471 2.221 54.614"]}, "notes_on_the_results": {"warnings": ["In r²SCAN the Fermi level of the clean and doped cells lies at or past a band edge of Ge. Carriers then limit the shift, which depends on the method's gap and the slab's thickness."]}, "run_times": ["r²SCAN relaxation in our DFT code, 31 runs (178 to 179 atoms): 441 to 1,201 s each on 16 vCPUs (AMD EPYC).", "search of the dopant's sites with the learned potential PET-MAD (178 atoms): 711 s on 16 vCPUs (AMD EPYC).", "r²SCAN single point in our DFT code, 16 runs (2 to 179 atoms): 5 to 240 s each on 16 vCPUs (AMD EPYC).", "r²SCAN single point in our DFT code, 15 runs (178 to 179 atoms): 187 to 737 s each on 32 vCPUs (AMD EPYC).", "HSE06 single point in our DFT code, 14 runs (178 to 179 atoms): 392 to 520 s each on 32 vCPUs (AMD EPYC, Intel Xeon).", "HSE06 single point in our DFT code (2 atoms): 7 s on 16 vCPUs (AMD EPYC).", "r²SCAN relaxation in our DFT code, 7 runs (356 atoms): 485 to 1,244 s each on 32 vCPUs (AMD EPYC).", "r²SCAN single point in our DFT code, 5 runs (356 atoms): 327 to 662 s each on 60 vCPUs (AMD EPYC, Intel Xeon).", "r²SCAN band edges of a bulk crystal in our DFT code, 2 runs (2 atoms): 6 to 7 s each on 16 vCPUs (AMD EPYC).", "HSE06 band edges of a bulk crystal in our DFT code (2 atoms): 9 s on 16 vCPUs (AMD EPYC)."]}